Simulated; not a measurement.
{"property": "formation energy and charge levels of a defect in a 2D semiconductor or insulator", "host": "monolayer PtSe₂ (1T)", "formula": "PtSe2", "defect": "Y on a site of Se", "symbol": "Y_Se", "series": ["Atoms on a site of Se, in monolayer PtSe₂, with what is put in changing", "Monolayers with Y on the site of an anion, with the host changing"], "method": "Plane-wave PAW DFT in our DFT code, on a free-standing monolayer that repeats only in its plane, with no symmetry and no vibrations. r²SCAN+rVV10 made 100 rough relaxations in a cell of 36 sites at one k-point, from different sites, remade bonds, random moves and net spins, and from the lowest neutral shapes among 120 relaxations in the learned potential PET-MAD and in another. r²SCAN+rVV10 relaxed the lowest few at each charge in the main cell of 75 sites at Γ, and HSE06, which has no dispersion here, relaxed the lowest few of those, and each charge's shape at the next. r²SCAN+rVV10 also tried HSE06's lowest. rev-vdW-DF2 relaxed only r²SCAN+rVV10's lowest, or failing that HSE06's. Each of these three functionals has its own lattice, which is held. Forces were brought under 0.025 eV/Å. The charges from −2 to +2 were tried. The screened hybrid is a single point on HSE06's structure. It is r²SCAN with a share of exact exchange that follows the sheet's calculated screening, from 6% at short range to 100% at long range. Spin–orbit coupling is only in the values that name it, which are single points with any moment along the normal. Each listed charge's lowest state in the main cell was tested by our DFT code's search for lower electronic states. A charged cell is corrected to a lone defect by our own form of the dielectric-slab correction (after Komsa and others, Phys. Rev. X 4, 031044), with r²SCAN+rVV10's static polarisabilities and the far atoms' potentials.", "lab_check_and_known_error": "This kind missed its lab check for levels, sites and ionisation energies, and passed it for the type of doping. The levels were measured by tunnelling in Mo and W dichalcogenides on substrates, while these sheets are free, and are themselves uncertain by 0.1 to 0.35 eV. With spin–orbit shifts added, HSE06's one-electron levels missed 21 measured depths by 0.30 eV on average (14% of the gap, against a mark of 10%), mostly by being shallower, and ordered 87% of clearly different pairs rightly. Its charge transition levels missed 12 by 0.29 eV (15%), the screened hybrid's by 0.27 (14%), and both ordered only 55% rightly. HSE06 had the measured type of doping in 24 of 26 cases, and the site, shape or spin in 10 of 14, some of them measured on thicker crystals, and two hosts' ionisation energies missed by 3% on average. Before doubtful measurements were set aside those were 25 of 29, 10 of 15 and, for three hosts, 6%. No formation energy was checked against a measurement. In r²SCAN+rVV10, and mostly in Mo and W dichalcogenides, a cell about twice as large moved formation energies and levels by 0.02 eV on average (under 1% of the mean energy or gap), though a shallow carrier's can move by 0.2. In that functional VASP repeated 49 formation energies to 0.02 eV on average (0.7% of their mean size), and 99 levels to under 0.01 eV (0.3% of the gap). In 59 cases from across this kind, a search with three times the starts found an HSE06 state that was over 0.1 eV lower (4% of a typical gap) at 10 of 195 charges, by up to 0.85 eV, though at none in a Mo or W dichalcogenide.", "definitions": "A defect counts as named while its guests stay near their sites and no other atom leaves its own by most of a bond. Other defects of the same atoms, such as swaps, weren't searched in full. Charge transition levels are thermodynamic, between the lowest shapes and spins found at each charge, and include the weakly screened energy of charging a sheet in vacuum. Of the band gaps, only the screened hybrid's and G₀W₀'s have that energy too, so a level just beyond another method's edge (a negative depth) can be inside a free sheet's gap. The screened hybrid's depths can be a few tenths of an eV too large, as its gap is mostly wider than G₀W₀'s and lacks spin–orbit coupling. A substrate or a dielectric would narrow the gap, and make donors and acceptors shallower. A carrier spreads over the cell if its mean weight on the outer half of the atoms is over 60% of that on all. A charge that is only such a carrier isn't counted, and a method that doesn't hold a charge has no value for its levels. A defect that is positive at mid-gap acts as a donor, and one that is negative as an acceptor, while a neutral one may still be a deep trap. There two charges are given where a level lies within 0.1 eV, and a neutral defect's spread carrier counts as given up. The screening length is 2π times the in-plane polarisability. One-electron levels are Kohn–Sham eigenvalues above that method's valence band, aligned by the far atoms with no charge correction. They're among the ten bands on either side of the last filled one, less those that spread over the cell. Without spin or spin–orbit coupling each holds two electrons. HSE06's solid reservoirs have r²SCAN+rVV10's cells, which are scaled to its own minimum unless they hold layers, chains or molecules. In a limit that is rich in one of the host's elements, the monolayer sets the other's, and no further compound is considered. A method in which the monolayer is unstable against its elements has no such limits. Heights count from the bent sheet, and nearest atoms are in Å from the defect's middle, with z along the normal. Moments are Hirshfeld's. A small v is a vacancy.", "notes": ["HSE06 suits metals poorly, so its formation energies that rest on metallic Pt are less sure, though the levels don't rest on that. In HSE06, r²SCAN+rVV10 and rev-vdW-DF2 that metal has a cohesion of about 4.9, 6.1 and 5.9 eV an atom.", "In HSE06 and r²SCAN+rVV10 neutral Y_Se is metastable, since the same atoms are lower as another defect, which is described at the end. No barrier between them was calculated, and no other neutral value is of that form.", "Y_Se(0) is counted, in r²SCAN+rVV10 and the runs that start from it, with another shape. There: One Pt lies 1.76 Å along the normal and 0.32 Å sideways from a site of Pt, with 3 Se at 2.36, 2.43 and 2.52 Å and 1 Y at 2.61 Å. From it, that site's other neighbours are 2 Se at 3.86 and 4.00 Å. One Y lies 0.70 Å along the normal and 0.66 Å sideways from a site of Pt, with 5 Pt at 2.61, 3.16, 3.18, 3.67 and 3.79 Å and 4 Se at 2.80, 2.84, 2.99 and 3.07 Å. A site of Se is empty, and around it Pt–Pt is 3.44 Å, against 3.68 Å in the perfect sheet. Those two sites are 2.50 Å apart.", "In HSE06 the level to the charge +2 lies well inside the valence band, and isn't listed.", "In r²SCAN+rVV10 the level to the charge -2 lies well inside the conduction band, and isn't listed."], "host_values": {"lattice_constants_Å": {"HSE06": [3.692], "r²SCAN+rVV10": [3.684], "rev-vdW-DF2": [3.719]}, "bonds_in_HSE06_Å": {"Pt–Se": [2.5]}, "band_gap_eV": {"HSE06": 1.98, "screened hybrid": 2.47, "r²SCAN+rVV10": 1.57, "rev-vdW-DF2": 1.3, "r²SCAN+rVV10 with spin–orbit coupling": 1.4, "G₀W₀ from r²SCAN, on HSE06's structure": 2.35}, "valence_band_from_the_vacuum_eV": {"HSE06": -6.13, "screened hybrid": -6.44, "r²SCAN+rVV10": -5.95, "rev-vdW-DF2": -5.86, "r²SCAN+rVV10 with spin–orbit coupling": -5.75}, "static_screening_length_in_r²SCAN+rVV10_Å": 45.9, "formation_energy_eV_per_formula_unit": {"HSE06": -1.55, "r²SCAN+rVV10": -1.06, "rev-vdW-DF2": -0.88}}, "formation_energy_when_neutral_eV": {"caution": "Some of these results are doubtful; see the notes after them.", "from hcp Y and solid Se (P3_121)": {"HSE06": -0.32, "r²SCAN+rVV10": -0.35, "rev-vdW-DF2": -0.34}, "on the two limits": "They are lower bounds, since a guest's own compounds with the host's elements may form first, which can raise them by several eV.", "Pt-rich, with Y from hcp Y": {"HSE06": -1.09, "r²SCAN+rVV10": -0.89, "rev-vdW-DF2": -0.78}, "Se-rich, with Y from hcp Y": {"HSE06": -0.32, "r²SCAN+rVV10": -0.35, "rev-vdW-DF2": -0.34}, "notes_on_the_results": {"caution": ["The defect overlaps its images, so this value depends on the cell's size. In r²SCAN+rVV10 it moves by +0.19 eV from Γ to the zone's boundary. At the charge 0, r²SCAN+rVV10 has another shape or spin than HSE06, and rev-vdW-DF2 starts from that. At the charge 0 the same atoms were 0.1 eV lower as another defect, in HSE06, which isn't counted."]}}, "charge_with_the_Fermi_level_at_mid_gap": {"HSE06": "0 or -1", "screened hybrid": "0 or -1", "r²SCAN+rVV10": "0 or -1", "rev-vdW-DF2": "0 or -1"}, "charges_stable_within_the_gap": {"HSE06": [1, 0, -1], "screened hybrid": [1, 0, -1]}, "charge_transition_levels": [{"transition": "(+1/0)", "caution": "Some of these results are doubtful; see the notes after them.", "from_the_vacuum_eV": {"HSE06": -5.77, "screened hybrid": -5.72, "r²SCAN+rVV10": -5.62, "rev-vdW-DF2": -5.58, "r²SCAN+rVV10 with spin–orbit coupling": -5.62}, "above_the_valence_band_eV": {"HSE06": 0.36, "screened hybrid": 0.72, "r²SCAN+rVV10": 0.33, "rev-vdW-DF2": 0.28, "r²SCAN+rVV10 with spin–orbit coupling": 0.13}, "below_the_conduction_band_eV": {"HSE06": 1.62, "screened hybrid": 1.76, "r²SCAN+rVV10": 1.25, "rev-vdW-DF2": 1.03, "r²SCAN+rVV10 with spin–orbit coupling": 1.26}, "notes_on_the_results": {"caution": ["At the charge 0, r²SCAN+rVV10 has another shape or spin than HSE06, and rev-vdW-DF2 starts from that. At the charge 0 the same atoms were 0.1 eV lower as another defect, in HSE06, which isn't counted."]}}, {"transition": "(0/-1)", "caution": "Some of these results are doubtful; see the notes after them.", "from_the_vacuum_eV": {"HSE06": -5.23, "screened hybrid": -5.21, "r²SCAN+rVV10": -5.13, "rev-vdW-DF2": -5.11, "r²SCAN+rVV10 with spin–orbit coupling": -5.09}, "above_the_valence_band_eV": {"HSE06": 0.9, "screened hybrid": 1.23, "r²SCAN+rVV10": 0.82, "rev-vdW-DF2": 0.75, "r²SCAN+rVV10 with spin–orbit coupling": 0.66}, "below_the_conduction_band_eV": {"HSE06": 1.08, "screened hybrid": 1.24, "r²SCAN+rVV10": 0.75, "rev-vdW-DF2": 0.55, "r²SCAN+rVV10 with spin–orbit coupling": 0.74}, "notes_on_the_results": {"caution": ["At the charge 0, r²SCAN+rVV10 has another shape or spin than HSE06, and rev-vdW-DF2 starts from that. At the charge 0 the same atoms were 0.1 eV lower as another defect, in HSE06, which isn't counted."]}}], "agreement_of_the_methods": "HSE06, r²SCAN+rVV10 and rev-vdW-DF2 agree on the sign of the formation energy from the elements, and span 0.03 eV, or 9% of the largest. HSE06, screened hybrid, r²SCAN+rVV10 and rev-vdW-DF2 agree on its charge at mid-gap, though a level lies close to there. From the vacuum, the 4 functionals' (+1/0) levels span 0.19 eV, or 10% of HSE06's gap. From the vacuum, the 4 functionals' (0/-1) levels span 0.12 eV, or 6% of HSE06's gap.", "states": [{"charge": 1, "method": "HSE06", "net_spin_μB": 0, "structure": "One Pt lies 1.69 Å along the normal and 0.35 Å sideways from a site of Pt, with 3 Se at 2.35, 2.41 and 2.44 Å and 1 Y at 2.66 Å. From it, that site's other neighbours are 2 Se at 3.83 and 3.96 Å. One Y lies 0.81 Å along the normal and 0.65 Å sideways from a site of Pt, with 5 Pt at 2.66, 3.21 (×2), 3.67 and 3.78 Å and 4 Se at 2.79, 2.84, 3.02 and 3.07 Å. A site of Se is empty, and around it Pt–Pt is 3.37 Å, against 3.69 Å in the perfect sheet. Those two sites are 2.50 Å apart.", "Bader_charges_e": ["Pt -0.19", "Y +1.93"], "one_electron_levels_in_the_gap_eV": {"HSE06": ["0.29: filled, 68% on Se, 28% on Pt, 5% on Y", "1.04: empty, 54% on Se, 45% on Pt", "1.40: empty, 57% on Se, 40% on Pt"], "r²SCAN+rVV10 with spin–orbit coupling": ["0.10 (×2): filled", "0.52 (×2): empty", "0.89 (×2): empty"]}, "charge_correction_eV": 0.76, "nearest_atoms": ["Pt -0.11 -0.92 -1.77", "Y -0.01 0.02 0.72", "Se 0.22 -3.25 -1.70", "Se -1.90 0.69 -1.60", "Se 1.87 0.48 -1.58", "Pt 1.71 2.58 -0.17", "Pt -1.66 2.65 -0.09", "Se 2.02 -1.82 1.44", "Se -1.96 -1.83 1.46", "Se 3.54 1.50 1.21", "Se -3.47 1.53 1.28", "Se 0.02 3.76 -1.46", "Pt 3.63 -0.64 -0.08", "Pt -3.54 -0.59 -0.06", "Se 1.86 4.64 1.19", "Se -1.70 4.69 1.28", "Pt -1.73 -3.83 -0.07", "Pt 1.92 -3.90 0.01"], "next_states_found": [{"higher_by_eV": {"HSE06": 0.09}, "net_spin_μB": 0, "structure": "One Pt lies 1.44 Å along the normal and 0.32 Å sideways from a site of Pt, with 3 Se at 2.38 (×2) and 2.44 Å and 1 Y at 2.59 Å. From it, that site's other neighbours are 2 Se at 3.95 and 4.00 Å. One Y lies 1.15 Å along the normal and 0.60 Å sideways from a site of Pt, with 3 Pt at 2.59, 3.37 and 3.40 Å and 5 Se at 2.76 (×2), 3.50, 3.58 and 3.70 Å. A site of Se is empty, and around it Pt–Pt is 3.58 Å, against 3.69 Å in the perfect sheet. Those two sites are 2.50 Å apart. The sheet bends by 0.2 Å across the cell."}, {"higher_by_eV": {"HSE06": 0.16}, "net_spin_μB": 2, "structure": "One Y lies 0.16 Å outwards and 0.07 Å sideways from a site of Se, with 3 Pt at 2.61 and 2.67 (×2) Å and 5 Se at 3.40 (×2), 3.44 and 3.66 (×2) Å."}]}, {"charge": 0, "method": "HSE06", "net_spin_μB": 1, "structure": "One Y lies 0.12 Å outwards and 0.06 Å sideways from a site of Se, with 3 Pt at 2.62 (×2) and 2.69 Å and 7 Se at 3.37, 3.41 (×2), 3.66 (×2) and 3.70 (×2) Å.", "largest_moments_μB": ["Se 0.45", "Pt 0.12", "Y 0.10"], "Bader_charges_e": ["Y +1.82"], "one_electron_levels_in_the_gap_eV": {"HSE06": ["0.30: up, filled, 72% on Se, 21% on Pt, 6% on Y", "0.35: up, filled, 71% on Se, 20% on Pt, 9% on Y", "0.31: down, filled, 73% on Se, 22% on Pt, 5% on Y", "0.38: down, filled, 70% on Se, 21% on Pt, 9% on Y", "0.73: down, empty, 66% on Se, 24% on Pt, 10% on Y"], "r²SCAN+rVV10 with spin–orbit coupling": ["0.01: filled", "0.23 (×2): filled", "0.43: filled", "0.81: empty", "0.88: empty", "0.95: empty"]}, "nearest_atoms": ["Y 0.00 0.00 1.42", "Pt -2.00 1.15 0.03", "Pt -0.06 -2.17 -0.04", "Pt 1.85 1.14 -0.04", "Se -1.89 -0.99 -1.24", "Se -0.09 2.13 -1.24", "Se 1.76 -1.02 -1.27", "Se 1.78 -3.19 1.27", "Se 3.65 0.05 1.27", "Se 1.81 3.23 1.30", "Se -1.89 -3.18 1.30", "Se -1.91 3.25 1.34", "Se -3.77 0.03 1.34"], "next_states_found": [{"higher_by_eV": {"HSE06": 0.03}, "net_spin_μB": 1, "structure": "One Pt lies 1.77 Å along the normal and 0.33 Å sideways from a site of Pt, with 3 Se at 2.38, 2.44 and 2.54 Å and 1 Y at 2.60 Å. From it, that site's other neighbours are 2 Se at 3.86 and 4.02 Å. One Y lies 0.69 Å along the normal and 0.65 Å sideways from a site of Pt, with 5 Pt at 2.60, 3.19, 3.23, 3.68 and 3.84 Å and 4 Se at 2.79, 2.85, 2.98 and 3.07 Å. A site of Se is empty, and around it Pt–Pt is 3.55 Å, against 3.69 Å in the perfect sheet. Those two sites are 2.50 Å apart."}, {"higher_by_eV": {"HSE06": 0.2}, "net_spin_μB": 3, "structure": "One Pt lies 1.76 Å along the normal and 0.28 Å sideways from a site of Pt, with 3 Se at 2.38, 2.44 and 2.53 Å and 1 Y at 2.60 Å. From it, that site's other neighbours are 2 Se at 3.84 and 4.00 Å. One Y lies 0.68 Å along the normal and 0.73 Å sideways from a site of Pt, with 5 Pt at 2.60, 3.14, 3.16, 3.74 and 3.87 Å and 4 Se at 2.81, 2.87, 2.98 and 3.07 Å. A site of Se is empty, and around it Pt–Pt is 3.67 Å, against 3.69 Å in the perfect sheet. Those two sites are 2.50 Å apart."}]}, {"charge": -1, "method": "HSE06", "net_spin_μB": 0, "structure": "One Y lies 0.09 Å outwards from a site of Se, with 3 Pt at 2.63 Å and 9 Se at 3.38 (×3) and 3.70 (×6) Å.", "Bader_charges_e": ["Y +1.79"], "one_electron_levels_in_the_gap_eV": {"HSE06": ["0.30: filled, 74% on Se, 22% on Pt", "0.39 (×2): filled, 70% on Se, 21% on Pt, 8% on Y"], "r²SCAN+rVV10 with spin–orbit coupling": ["0.21 (×2): filled", "0.30 (×2): filled", "0.35 (×2): filled"]}, "charge_correction_eV": 0.63, "nearest_atoms": ["Y 0.00 0.00 1.34", "Pt -1.92 1.11 -0.08", "Pt 0.00 -2.21 -0.08", "Pt 1.91 1.11 -0.08", "Se 1.82 -1.05 -1.30", "Se 0.00 2.10 -1.30", "Se -1.82 -1.05 -1.30", "Se 3.69 0.02 1.26", "Se 1.83 -3.21 1.26", "Se 1.86 3.19 1.26", "Se -1.83 -3.21 1.26", "Se -3.70 0.02 1.26", "Se -1.86 3.19 1.26"], "next_states_found": [{"higher_by_eV": {"HSE06": 0.49}, "net_spin_μB": 2, "structure": "One Pt lies 1.75 Å along the normal and 0.30 Å sideways from a site of Pt, with 3 Se at 2.38, 2.44 and 2.54 Å and 1 Y at 2.62 Å. From it, that site's other neighbours are 2 Se at 3.81 and 3.99 Å. One Y lies 0.67 Å along the normal and 0.80 Å sideways from a site of Pt, with 5 Pt at 2.62, 3.05, 3.08, 3.76 and 3.87 Å and 4 Se at 2.85, 2.89, 2.96 and 3.07 Å. A site of Se is empty, and around it Pt–Pt is 3.60 Å, against 3.69 Å in the perfect sheet. Those two sites are 2.50 Å apart."}]}], "lowest_neutral_shapes_of_the_search": [{"method": "r²SCAN+rVV10, roughly, in the small cell", "above_the_lowest_eV": 0.0, "net_spin_μB": 1, "structure": "One Y lies 0.13 Å outwards from a site of Se, with 3 Pt at 2.64 Å and 9 Se at 3.44 (×2), 3.46, 3.69 (×4) and 3.71 (×2) Å."}, {"method": "r²SCAN+rVV10, roughly, in the small cell", "above_the_lowest_eV": 0.22, "net_spin_μB": 3, "structure": "One Pt lies 1.76 Å along the normal and 0.17 Å sideways from a site of Pt, with 3 Se at 2.38, 2.45 and 2.48 Å and 1 Y at 2.61 Å. From it, that site's other neighbours are 2 Se at 3.88 and 3.97 Å. One Y lies 0.69 Å along the normal and 0.81 Å sideways from a site of Pt, with 5 Pt at 2.61, 3.08 (×2), 3.75 and 3.87 Å and 4 Se at 2.84, 2.88, 3.03 and 3.09 Å. A site of Se is empty, and around it Pt–Pt is 3.66 Å, against 3.68 Å in the perfect sheet. Those two sites are 2.50 Å apart."}, {"method": "r²SCAN+rVV10, roughly, in the small cell", "above_the_lowest_eV": 0.48, "net_spin_μB": 1, "structure": "One Pt lies 1.11 Å along the normal and 0.39 Å sideways from a site of Pt, with 4 Se at 2.39 (×2), 2.55 and 2.66 Å and 1 Y at 2.66 Å. From it, that site's other neighbours are 1 Se at 3.77 Å. One Y lies 0.25 Å inwards and 1.12 Å sideways from a site of Se, with 4 Pt at 2.66, 2.74, 3.31 and 3.56 Å and 5 Se at 2.84, 2.94, 2.97, 3.41 and 3.55 Å. Those two sites are 2.51 Å apart."}], "the_same_neutral_atoms_as_another_defect": {"lower_by_eV": {"HSE06": 0.12, "r²SCAN+rVV10": 0.3}, "method": "HSE06", "net_spin_μB": 1, "structure": "One Pt lies 0.18 Å outwards and 0.18 Å sideways from a site of Se, with 2 Pt at 2.57 Å and 1 Y at 2.73 Å. One Y lies on a site of Pt, with 7 Pt at 2.73, 3.66 (×2), 3.69 (×2) and 3.75 (×2) Å and 5 Se at 2.82 (×3) and 2.86 (×2) Å. Those two sites are 2.49 Å apart."}, "run_times": ["r²SCAN+rVV10 single point in our DFT code (36 atoms): 16 s on 4 vCPUs (AMD EPYC).", "r²SCAN+rVV10 rough relaxations of the search, up to eight in turn, in our DFT code, 20 runs (36 atoms): 51 to 1,781 s each on 4 vCPUs (AMD EPYC, Intel Xeon).", "relaxations with a learned potential, and not DFT (36 atoms): 10 s on one shared H100.", "relaxations with the learned potential PET-MAD, and not DFT (36 atoms): 113 s on 16 vCPUs (AMD EPYC).", "r²SCAN+rVV10 single point in our DFT code, 6 runs (75 atoms): 29 to 117 s each on 16 vCPUs (AMD EPYC).", "r²SCAN+rVV10 relaxation in our DFT code, 21 runs (75 atoms): 55 to 630 s each on 16 vCPUs (AMD EPYC, Intel Xeon).", "HSE06 single point in our DFT code (75 atoms): 15 s on one H200.", "HSE06 relaxation in our DFT code, 15 runs (75 atoms): 11 to 27 s each on one H200.", "HSE06 relaxation in our DFT code (75 atoms): 15 s on one H100.", "r²SCAN+rVV10 search for a lower electronic state in our DFT code, 6 runs (75 atoms): 112 to 425 s each on 16 vCPUs (AMD EPYC).", "HSE06 search for a lower electronic state in our DFT code, 4 runs (75 atoms): 25 to 95 s each on one H200.", "HSE06 relaxation in our DFT code (75 atoms): 256 s on 16 vCPUs (AMD EPYC).", "HSE06 search for a lower electronic state in our DFT code (75 atoms): 27 s on one H100.", "screened hybrid single point in our DFT code (75 atoms): 23 s on one H200.", "screened hybrid single point with a search for a lower electronic state in our DFT code, 2 runs (75 atoms): 49 to 85 s each on one H100.", "rev-vdW-DF2 single point in our DFT code (75 atoms): 21 s on 16 vCPUs (AMD EPYC).", "rev-vdW-DF2 relaxation with a search for a lower electronic state in our DFT code, 4 runs (75 atoms): 38 to 137 s each on 16 vCPUs (AMD EPYC).", "r²SCAN+rVV10 spin–orbit single point in our DFT code (75 atoms): 12 s on one H100.", "r²SCAN+rVV10 spin–orbit single point with a search for a lower electronic state in our DFT code, 4 runs (75 atoms): 18 to 37 s each on one H200.", "HSE06 search for a lower electronic state in our DFT code, 2 runs (75 atoms): 548 to 908 s each on 32 vCPUs (AMD EPYC, Intel Xeon).", "screened hybrid single point with a search for a lower electronic state in our DFT code, 2 runs (75 atoms): 38 to 100 s each on one H200."]}